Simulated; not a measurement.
{"formula": "MnRuIr3", "space_group": "C2/m", "property": "orbital make-up of the electronic states", "method": {"name": "r²SCAN, with Löwdin's projections of the states", "program": "our DFT code", "known_error": "In our tests on 61 crystals, our DFT code and VASP agreed within 0.05 eV on a centre and 1 point on a share nine times in ten, but another choice of orbitals often changes a share by 10 to 60% of itself, and typically moves a centre by 0.1 eV, or by 0.3 for an early metal's d and 0.7 for a metal's p."}, "notes": ["Our DFT code projects the states on free atoms' orbitals, made orthogonal by Löwdin's method, and our own script averages over energy, so counts and shares are approximate.", "A shell's centre is the mean energy of the middle 80% of its filled states, over all its element's atoms, and its marks are the means around their 10% and 90% points. Its count includes its share of the bonds, so a formally empty shell has one too.", "Energies are from the Fermi level, and states are counted down to −12 eV. A shell may have gaps between its marks, so its centre is a mean and needn't be a level. Weight in a distant band can pull a mark far out, and the centre too.", "Densities of states are of both spins, and are converged to about 5%, except beside narrow peaks and in dips. Those at the Fermi level are averaged over about 0.1 eV, so beside a steep edge they take in its tail.", "The rest of the states lies in shells that aren't named, such as most elements' outer s, or in no orbital, as between the atoms. Most metals' empty p shells aren't projected on, so their neighbours' counts and shares take in part of that weight.", "These states are calculated without spin–orbit coupling, which would split Ir 5d.", "The remaining notes are on the crystal's structure and ground state.", "r²SCAN can give a metal moments that are too large, or that the real one lacks, and can choose the wrong order."], "structure": {"cell": {"a": 13.689, "b": 3.837, "c": 5.385, "beta": 100.59}, "sites": [["Mn", "4i", 0.1999, 0, 0.3493], ["Ru", "4i", 0.401, 0, 0.958], ["Ir", "4i", -0.0003, 0, 0.2454], ["Ir", "4i", 0.2, 0, 0.8501], ["Ir", "4i", 0.3983, 0, 0.4529]], "relaxed_in": "r²SCAN", "starting_structure": "a calculated one from the Alexandria database"}, "values": {"filled_shells": {"Mn 3d": {"electrons_per_atom": 5.6, "centre_eV": -3.04, "lower_mark_eV": -5.3, "upper_mark_eV": -1.0}, "Ru 4d": {"electrons_per_atom": 7.2, "centre_eV": -3.26, "lower_mark_eV": -6.3, "upper_mark_eV": -0.7}, "Ir 5d": {"electrons_per_atom": 7.9, "centre_eV": -3.71, "lower_mark_eV": -6.4, "upper_mark_eV": -0.9}}, "states_at_the_fermi_level_per_eV_per_atom": 0.84, "mean_states_per_eV_per_atom_in_ranges_from_the_fermi_level": {"−1.5 to 0 eV": 0.94, "−0.3 to 0 eV": 0.8, "0 to 0.3 eV": 0.84, "0 to 1.5 eV": 0.87}, "shares_at_the_fermi_level_percent": {"Ir 5d": 56, "Ru 4d": 25, "Mn 3d": 12, "the rest": 7}, "states_at_the_fermi_level_per_eV_per_atom_of_its_element": {"Mn 3d": 0.49, "Ru 4d": 1.06, "Ir 5d": 0.79}}, "ground_state": {"method": "r²SCAN", "program": "our DFT code", "energy_above_hull_meV_per_atom": 52, "magnetic_order": "antiferromagnetic"}, "notes_on_the_results": {"notes": ["Within 1.5 eV of the Fermi level the density of states, per eV and atom and averaged over about 0.1 eV, is highest (1.10) at the lower end of that range. Within 1.5 eV of the Fermi level it is lowest (0.67) at +1.45 eV."]}, "run_times": {"this_property": ["Our DFT code, r²SCAN single point with density of states (20 atoms, 189 k-points, 1,105-point k-mesh for the density of states, spin-polarised): 6.9 min on 16 vCPUs (Intel Xeon)."]}}